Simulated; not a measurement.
{"formula": "K3Li2CuF9", "space_group": "P-3m1", "property": "magnetic ordering temperature, exchange couplings and magnons", "method": {"name": "r²SCAN linear response, with a classical Monte Carlo", "program": "The DFT code and UppASD 6.0.2", "known_error": "Our tests had too few crystals with such spins to give its error, but a weak ferromagnet's temperature can be over ten times too high."}, "notes": ["These values belong to the calculated collinear order, which may well not be the real one, and another order would have others.", "The spins are turned slightly, with all the electrons free to relax, and the energy is mapped on E = −Σ J e·e over pairs of unit vectors, so a positive J favours parallel spins.", "The response is on a k-mesh of 525 points, with 162 empty bands and a smearing of 0.1 eV.", "The Curie–Weiss temperature is much rougher than an ordering temperature, and can have the wrong sign where couplings compete.", "An element's sites are numbered as they come in the structure.", "The remaining notes are on the crystal's structure and ground state.", "Without a U, r²SCAN can turn an insulating oxide or halide with moments into a metal.", "r²SCAN can give a metal moments that are too large, or that the real one lacks, and can choose the wrong order."], "caution": "Some of these results are doubtful; see the notes after them.", "structure": {"cell": {"a": 5.554, "c": 6.953}, "sites": [["K", "1a", 0, 0, 0], ["K", "2d", "1/3", "2/3", 0.3237], ["Li", "2d", "1/3", "2/3", 0.8443], ["Cu", "1b", 0, 0, 0.5], ["F", "3e", 0.5, 0, 0], ["F", "6i", 0.1589, 0.8411, 0.6548]], "relaxed_in": "r²SCAN", "starting_structure": "a calculated one from the Alexandria database"}, "values": {"curie_temperature_K": null}, "ground_state": {"method": "r²SCAN", "program": "dft", "energy_above_hull_meV_per_atom": 28, "magnetic_order": "ferromagnetic"}, "notes_on_the_results": {"notes": ["This response gave KCuF₃ over four times its measured temperature, so for a fluoride with spins on Cu none of the figures below is given as a value.", "An oxide or a halide without a gap is often a false metal, whose couplings can be far from the real crystal's.", "In this calculation it is a metal. Its spins are Cu 0.99 μB, with what they induce around them. The moment on F1 (0.21 μB) counts as induced, and not as a spin.", "The chief couplings in meV, each with the first atom's number of such neighbours: Cu–Cu +1.63 (6 at 5.55 Å), +0.08 (2 at 6.95 Å), +0.12 (12 at 8.90 Å).", "All of one atom's couplings add up to: Cu +11.2 meV. The model fades them out between 7 and 14 Å, and each sum is of the faded ones, though the chief couplings are given whole.", "In the model this order is stable against every small turn, so no spiral, canting or other order lies lower.", "In a classical Monte Carlo (UppASD) it orders at 32 K, against 43 K in mean field. Moments this small change their size as they turn, which the model leaves out, so the temperatures may be wrong by a factor of two or more. The Curie–Weiss temperature is +43 K.", "Magnons, by UppASD's linear spin-wave theory without anisotropy: their band is 33 meV wide, and the stiffness D of ħω = Dq² is 127 meV Å², the geometric mean of three principal values that run from 66 to 180. That is an exchange stiffness A of 0.27 pJ/m. The higher magnons would be broadened by the electrons' spin flips. The model holds these small moments at a fixed size, so its magnons may be far off.", "The remaining notes are on the crystal's structure and ground state.", "The Cu ions lie on a symmetry axis and, by a rough count from the net moment, may have their d level partly filled. Uniform strains that split it led to no clearly lower state, but no run started from a Jahn–Teller distortion that alternates from ion to ion. So r²SCAN could have missed a gap that needs such a distortion, or an order of the orbitals or charges.", "The ground state's Fermi level lies about 0.1 eV below a gap of about 1.5 eV, with 1 hole between them for every 15 atoms."]}, "run_times": {"this_property": ["r²SCAN single point (15 atoms, 100 k-points, spin-polarised, light settings): 25 s on 4 vCPUs (Intel Xeon).", "r²SCAN single point with exchange couplings (15 atoms, 525 k-points, spin-polarised): 7.8 min on 16 vCPUs (Intel Xeon).", "UppASD, classical Heisenberg Monte Carlo temperature scan with the model's ground state and spin waves (1 spin and 29 couplings per cell, supercells of some thousands of spins): 19 s on 16 vCPUs (AMD EPYC).", "Together these used 2.2 vCPU-hours."]}}